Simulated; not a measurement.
{"formula": "Rb3CeY2S6", "space_group": "C2/m", "property": "magnetic ground state among collinear orders", "method": {"name": "r²SCAN+rVV10", "program": "dft", "known_error": "On compounds of Ce, Yb and the actinides in our tests, it told rightly whether a magnet has a net moment or is an antiferromagnet in 29 of 41, and gave moments to 30 of 43 that have no magnetic order. Its competing phases and elements may have used any of our builds. Put on one zero, their energies agreed within 0.13 meV per atom in nine of ten, but about one magnetic run in fifty ended in another state."}, "notes": ["The moments are spins alone, and a site's is that within a sphere whose radius is about 0.4 of its atom's shortest bond.", "r²SCAN leaves the 4f electron of trivalent Ce at the Fermi level, which can make an insulator a metal. A partly filled 4f shell has several states in r²SCAN, and a calculation can end in one that is up to 0.1 eV per atom above the lowest.", "Beside the open 4f shell of trivalent Ce, Eu or Yb, the gap in r²SCAN+rVV10 usually opens at the 4f levels, and was 4 to 8 times too narrow in our tests on five oxides.", "The moment on Ce is the spin alone, without the orbital moment, which opposes the spin and is usually larger."], "caution": "Some of these results are doubtful; see the notes after them.", "values": {"magnetic_order": "ferromagnetic", "kind_of_order_is_decided_in_this_method": false, "net_moment_μB_per_formula_unit": 1.0, "magnetisation_T": 0.035, "site_moments_μB": {"Ce": 0.99}, "list_of_orders": [{"order": "parallel spins", "energy_meV_per_magnetic_atom": 0}, {"order": "spins opposed in none of the Ce–Ce pairs at 7.12 Å and all at 7.97 Å", "energy_meV_per_magnetic_atom": 0.0}, {"order": "spins opposed in 2/3 of the Ce–Ce pairs at 7.12 Å and none at 7.97 Å", "energy_meV_per_magnetic_atom": 0.1}, {"order": "spins opposed in 2/3 of the Ce–Ce pairs at 7.12 Å and all at 7.97 Å", "energy_meV_per_magnetic_atom": 0.1}]}, "structure": {"cell": {"a": 7.125, "b": 12.339, "c": 7.967, "beta": 107.36}, "sites": [["Rb", "2a", 0, 0, 0], ["Rb", "4g", 0, 0.3354, 0], ["Ce", "2d", 0, 0.5, 0.5], ["Y", "4h", 0, 0.1669, 0.5], ["S", "4i", 0.2222, 0, 0.6951], ["S", "8j", 0.2369, 0.3286, 0.6959]], "relaxed_in": "r²SCAN+rVV10", "starting_structure": "a calculated one from the Alexandria database"}, "ground_state": {"method": "r²SCAN+rVV10", "program": "dft", "energy_above_hull_meV_per_atom": 4}, "notes_on_the_results": {"notes": ["By their coarse meshes of k-points, the list's energies can be several meV off.", "The magnetic order is undecided, since the lowest states are too close to rank with confidence. One of them has opposed spins and no net moment, and the values are for another. The spins lie 7.1 Å or more apart and hardly couple, so they would be paramagnetic at all but the lowest temperatures.", "This is the lowest state found from seven collinear starts. The list's distances and energies, per Ce, are from rougher runs with fewer k-points, on the structure relaxed from parallel spins. With the full k-points, and relaxed only where that promised a gain, the best other state lies within 0.1 meV per Ce of it. The list leaves out the state without moments, which lies at +659."]}}